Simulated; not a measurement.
{"fragment": "CH3CCH2", "formula": "C3H5", "face": "Co(0001)", "about": "Part of a network of reactions for the thermal atomic layer deposition of Co on itself. The slab was cut from the crystal at rev-vdW-DF2's lattice (a = 2.478, c = 4.003 Å), and is 6.0 Å thick, with its lowest 50% of atoms held. It's a magnet in rev-vdW-DF2, with up to 1.7 μB on an atom, and the learned potentials that proposed its structures take no spin. In rev-vdW-DF2's tests of this slab with Cl, CO and an adatom, a finer k-mesh than the energies' moved an energy of adsorption by up to 0.02 eV (1.2%), a wider cell (where the site was the same) by 0.01 eV (0.7%), and more held layers by 0.02 eV (0.9%), where the percentages are of those energies' mean size. r²SCAN+rVV10 makes the clean slab a stronger magnet than rev-vdW-DF2 does (1.80 μB an atom against 1.67), and can stand apart on it: counted from CH₄ and H₂, it puts a C atom 0.67 eV higher, against at most 0.13 on the pure metals without spin.", "method": "Plane-wave PAW DFT. rev-vdW-DF2 made the structures and vibrations, from starts that learned potentials proposed, and r²SCAN+rVV10, optB88-vdW and RPBE are single points on those structures. optB88-vdW is close kin to rev-vdW-DF2, so their agreement shows little, and RPBE has no dispersion, so it binds large fragments too weakly. A star marks what is adsorbed. Each fragment is alone in its cell on a clean face, where a film that grows is crowded and rough. Energies are electronic, with no zero-point energy unless they say so. The slab is Co64, with its lowest 32 atoms held, in a cell of 0.85 nm² by 22.5 Å, with a dipole correction. Its k-mesh is 2×2 shifted for structures and 3×3 shifted for energies, which are extrapolated from a Gaussian smearing of 0.2 eV. Each energy had a search for lower electronic states. rev-vdW-DF2's also tested for a magnet, and the other methods have spin only where it found one. Free molecules and solids were relaxed in rev-vdW-DF2 too, in cells and meshes of their own, and each method has one cutoff for them and the slab. Atoms count as bonded within 1.22 times the sum of their covalent radii plus 0.1 Å, and hollows of different stacking aren't told apart. Wavenumbers are with the slab held still, so by the reduced mass the stretch of a bond to one of its atoms is too low, by up to about half where that atom is much the lighter.", "search": "The learned potential PET-MAD relaxed 112 starts, which were made by docking it at random sites. It then tried 64 changes to the lowest. Another learned potential relaxed 144 more starts. DFT relaxed 4 of the proposed structures.", "known_errors": ["Against 9 binding energies of H, O and small molecules on Ru, Rh and Ir, derived from measurements, the mean absolute error was 0.33 eV (29% of the mean size) in rev-vdW-DF2, 0.49 (43%) in r²SCAN+rVV10, 0.33 (29%) in optB88-vdW and 0.29 (25%) in RPBE. In rev-vdW-DF2, all of them were too strong. RPBE's error is mostly that of NH₃ and two alkanes, which it binds too weakly or not at all. In rev-vdW-DF2, 7 differences between them of over 0.2 eV (0.61 on average) were 25% off, and 100% had the right sign. So rev-vdW-DF2 missed our pass mark (0.2 eV and 25%, with differences under 50% off and 85% right in sign). Trends between faces are barely tested. No measured case had a halogen, a precursor or a large ligand, or was on Mo or a compound.", "A random 75 early fragments were searched again, about three times as hard and from another seed. In rev-vdW-DF2 that found a state over 0.1 eV lower (3% of a mean formation energy) in 6 of them, by at most 0.8 eV. The larger ones among them had had about 50 to 65 starts on PET-MAD, where later ones have 112."], "first_starts_that_became_something_else_on_PET-MAD": {"CH3CCH* + H*": 6, "CH3CC* + 2 H*": 1}, "formation_energy_eV": {"reaction": "3 CH4(g) → CH3CCH2* + 3.5 H2(g)", "rev-vdW-DF2": 2.3, "r²SCAN+rVV10": 2.68, "optB88-vdW": 2.39, "RPBE": 3.59, "range": "1.29 eV, 47% of their mean size (0.38 eV without RPBE)", "signs": "agree"}, "in_rev-vdW-DF2": {"bonded": "C to 2 Co (×2); H to 1 Co", "bonds_to_the_slab_Å": {"C1–Co(s)": [2.05, 2.15], "H2–Co(s)": [1.77], "C4–Co(s)": [1.93, 2.02]}, "own_bonds_Å": {"C1–H2": 1.16, "C1–H3": 1.1, "C1–C4": 1.44, "C4–C5": 1.51, "C5–H6": 1.1, "C5–H7": 1.11, "C5–H8": 1.1}, "bader_charge_e": -0.5, "bader_charges_e": {"C1": -0.27, "H2": 0.01, "H3": 0.04, "C4": -0.33, "C5": 0.01, "H6": 0.03, "H7": -0.01, "H8": 0.02}, "work_function_eV": {"clean": 5.21, "with_it": 4.5}, "d_band_centre_of_the_bonded_atoms_when_clean_eV": -1.39, "moment_of_the_cell_μB": {"clean": 106.89, "with_it": 105.2}, "largest_move_of_a_slab_atom_Å": 0.09, "wavenumbers_cm-1": "103 137 199 207 245 310 401 485 707 842 884 959 998 1087 1190 1341 1388 1414 1422 2349 2851 2927 2951 2966", "poses_and_their_eV_above_it_on_the_structures_mesh": [["C to 2 Co (×2); H to 1 Co", 0.0], ["C to 2 Co; H to 1 Co; C to 3 Co", 0.03]], "structure_Å": "C1 0.00 0.00 1.74; H2 -0.68 0.93 1.78; H3 0.74 0.12 2.54; C4 -0.66 -1.27 1.56; C5 -0.64 -2.30 2.66; H6 -1.49 -2.11 3.34; H7 -0.75 -3.34 2.31; H8 0.29 -2.23 3.25; Co(s) 0.67 -0.99 0.07; Co(s) -0.56 1.18 0.03; Co(s) -1.85 -1.05 0.06"}, "doubts": ["Some of these results are doubtful; see the notes after them."], "notes_on_the_results": {"doubts": ["In DFT 1 of its 4 starts didn't stay whole, and the lowest of those became CH3CCH* + H*, so this minimum may be a high and short-lived one, whose energy is no guide to how strongly the face binds it."]}, "run_times": ["a search for a fragment's poses with the learned potential PET-MAD (72 atoms): 499 s on 16 vCPUs (Intel Xeon).", "relaxations with a learned potential, and not DFT (72 atoms): 20 s on one shared H100.", "rev-vdW-DF2 relaxation of a slab, 5 runs (64 to 72 atoms): 82 to 482 s each on 16 vCPUs (AMD EPYC, Intel Xeon).", "rev-vdW-DF2 single point on a slab, with a search for lower electronic states, 3 runs (64 to 72 atoms): 138 to 574 s each on 16 vCPUs (Intel Xeon).", "r²SCAN+rVV10 single point on a slab, with a search for lower electronic states, 2 runs (64 to 72 atoms): 241 to 771 s each on 16 vCPUs (AMD EPYC, Intel Xeon).", "optB88-vdW single point on a slab, with a search for lower electronic states, 2 runs (64 to 72 atoms): 277 to 314 s each on 16 vCPUs (Intel Xeon).", "RPBE single point on a slab, with a search for lower electronic states, 2 runs (64 to 72 atoms): 123 to 124 s each on 16 vCPUs (AMD EPYC).", "rev-vdW-DF2 force constants of an adsorbate by finite differences in the DFT code, 2 runs (72 atoms): 489 to 605 s each on 16 vCPUs (AMD EPYC)."]}